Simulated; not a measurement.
{"formula": "Rb2Ag3Cl8", "space_group": "P4/mmm", "property": "one free layer's structure and bands, and the energy to peel it off the crystal", "method": {"name": "r²SCAN+rVV10", "program": "dft", "known_error": "In our tests its exfoliation energies lay within the wide scatter of measurements for three crystals and 35% under the one measurement for a fourth, and of gapless layers only graphene has been compared, whose work function it put 0.3 eV too low."}, "notes": ["The layer's values leave out spin–orbit coupling.", "The layer was relaxed with about 14 Å of vacuum between its images, keeping its symmetry, and wasn't tested for distortions or unstable vibrations. Its cell is converged to about 0.3% by its stress, with any steps made between relaxations in fixed cells.", "The space group and the ground state are the bulk crystal's, as are the sizes of the errors in the later notes, though their warnings about the method hold for the layer too."], "caution": "Some of these results are doubtful; see the notes after them.", "values": {"exfoliation_energy_meV_per_Å2": 12.3, "exfoliation_energy_meV_per_atom": 23, "exfoliation_energy_from_a_better_stacking_meV_per_Å2": 30.4, "layer_band_gap_eV": 0.0, "layer_states_at_fermi_level_per_eV_per_atom": 0.21, "layer_work_function_eV": 6.75, "layer_magnetic_order": "none", "layer_thickness_between_outermost_nuclei_Å": 10.27, "layer_strain_when_freed_percent": 0.2, "layer_spacing_in_the_crystal_Å": 13.66, "shortest_contact_between_layers_Å": 3.26}, "structure": {"free_layer": {"layer_group_in_its_standard_setting": "p4/mmm", "cell": {"a": 4.964, "b": 4.964, "gamma": 90.0}, "columns": ["element", "x", "y", "height_Å"], "atoms": [["Rb", 0.0, 0.0, -2.658], ["Rb", 0.0, 0.0, 2.658], ["Ag", 0.5, 0.5, -5.137], ["Ag", 0.5, 0.5, 0.0], ["Ag", 0.5, 0.5, 5.137], ["Cl", 0.0, 0.5, -5.098], ["Cl", 0.5, 0.0, -5.098], ["Cl", 0.5, 0.5, -2.436], ["Cl", 0.0, 0.5, 0.0], ["Cl", 0.5, 0.0, 0.0], ["Cl", 0.5, 0.5, 2.436], ["Cl", 0.0, 0.5, 5.098], ["Cl", 0.5, 0.0, 5.098]], "relaxed_in": "r²SCAN+rVV10"}, "bulk_crystal": {"cell": {"a": 4.953, "c": 13.661}, "sites": [["Rb", "2g", 0, 0, 0.1925], ["Ag", "1c", 0.5, 0.5, 0], ["Ag", "2h", 0.5, 0.5, 0.3807], ["Cl", "2f", 0, 0.5, 0], ["Cl", "2h", 0.5, 0.5, 0.1786], ["Cl", "4i", 0, 0.5, 0.3692]], "relaxed_in": "r²SCAN+rVV10", "starting_structure": "a calculated one from the Alexandria database"}}, "ground_state": {"method": "r²SCAN+rVV10", "program": "dft", "energy_above_hull_meV_per_atom": 49, "magnetic_order": "none"}, "notes_on_the_results": {"notes": ["By an estimate from runs of rigid layers, the crystal would gain 18.0 meV/Å² by sliding its layers to another stacking.", "The shortest contact between the crystal's layers is Ag–Ag, which may be partly a chemical bond, unlike those in the van der Waals crystals of our tests.", "The remaining notes are on the crystal's structure and ground state.", "The crystal's relaxation moved far from the starting structure.", "By the formula's charges, there are holes on its Ag or its anions, which r²SCAN+rVV10 may spread too far. So the real crystal may have moments or a gap, as most other salts with such holes do in our calculations."]}, "run_times": {"this_property": ["r²SCAN+rVV10 single point, 25 runs (13 atoms): from 6 s to 69 s (both of those: 605 k-points) on 16 vCPUs, summing to 17 min.", "r²SCAN+rVV10 single point, 2 runs (13 atoms, 121 k-points, cell with vacuum): 33 to 34 s each on 4 vCPUs (Intel Xeon).", "r²SCAN+rVV10 relaxation in a fixed cell, 3 runs (13 atoms, 121 k-points, cell with vacuum): from 23 s to 30 s (both of those: 3 steps) on 16 vCPUs, summing to 78 s.", "r²SCAN+rVV10 single point with band energies (13 atoms, 121 k-points, bands at 90 k-points, cell with vacuum): 15 s on 16 vCPUs (AMD EPYC).", "Together these used 5.0 vCPU-hours."]}}